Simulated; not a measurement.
{"formula": "RbK3Na2Cl6", "space_group": "C2/m", "property": "electric field gradients and quadrupole couplings", "method": {"name": "r²SCAN+rVV10", "program": "dft", "known_error": "In our tests on 74 crystals, 83 quadrupole couplings of various elements lay typically 10% from the measured ones, and within 25% four times in five, though small ones can be far off."}, "notes": ["The gradients are for atoms at rest. Vzz is the tensor's principal value of largest size. A coupling is the size of eQVzz/h, for the isotope's tabulated quadrupole moment Q (Stone, IAEA, INDC(NDS)-0833, 2021). A site's number counts its element's sites in the structure's order.", "The remaining notes are on the crystal's structure and ground state.", "The gap of a halide in r²SCAN+rVV10 is typically 25 to 35% too narrow, by our tests."], "structure": {"cell": {"a": 18.722, "b": 4.294, "c": 8.668, "beta": 103.28}, "sites": [["Rb", "2a", 0, 0, 0], ["K", "2c", 0, 0, 0.5], ["K", "4i", 0.3364, 0, 0.1697], ["Na", "4i", 0.3283, 0, 0.6573], ["Cl", "4i", 0.1719, 0, 0.1064], ["Cl", "4i", 0.1726, 0, 0.5697], ["Cl", "4i", 0.4891, 0, 0.7332]], "relaxed_in": "r²SCAN+rVV10", "starting_structure": "a calculated one from the Alexandria database"}, "values": {"sites": {"Rb": {"Vzz_1e21_V_per_m2": -3.18, "asymmetry": 0.38, "isotope": "87Rb", "quadrupole_coupling_size_MHz": 10.3, "highest_NQR_line_MHz": 5.25}, "K1": {"Vzz_1e21_V_per_m2": 1.64, "asymmetry": 0.03, "isotope": "39K", "quadrupole_coupling_size_MHz": 2.39, "highest_NQR_line_MHz": 1.19}, "K2": {"Vzz_1e21_V_per_m2": 0.74, "asymmetry": 0.54, "isotope": "39K", "quadrupole_coupling_size_MHz": 1.08, "highest_NQR_line_MHz": 0.565}, "Na": {"Vzz_1e21_V_per_m2": 0.194, "asymmetry": 0.48, "isotope": "23Na", "quadrupole_coupling_size_MHz": 0.487, "highest_NQR_line_MHz": 0.252}, "Cl1": {"Vzz_1e21_V_per_m2": -1.93, "asymmetry": 0.17, "Vzz_axis": "along its bonds to K and Rb", "isotope": "35Cl", "quadrupole_coupling_size_MHz": 3.81, "highest_NQR_line_MHz": 1.92}, "Cl2": {"Vzz_1e21_V_per_m2": -0.42, "asymmetry": 0.14, "Vzz_axis": "at 29° to its shortest bond (to Na)", "isotope": "35Cl", "quadrupole_coupling_size_MHz": 0.832, "highest_NQR_line_MHz": 0.417}, "Cl3": {"Vzz_1e21_V_per_m2": 2.26, "asymmetry": 0.05, "Vzz_axis": "along its bonds to K and Na", "isotope": "35Cl", "quadrupole_coupling_size_MHz": 4.46, "highest_NQR_line_MHz": 2.23}}}, "ground_state": {"method": "r²SCAN+rVV10", "program": "dft", "energy_above_hull_meV_per_atom": 36, "magnetic_order": "none"}, "notes_on_the_results": {"notes": ["By Löwdin's projections, Cl1's p orbital along the axis of Vzz holds 1.94 electrons, and the two across it 1.93 each on average; Cl2's p orbital along the axis of Vzz holds 1.93 electrons, and the two across it 1.93 each on average; Cl3's p orbital along the axis of Vzz holds 1.93 electrons, and the two across it 1.94 each on average. These counts move charge from anions to cations, so they compare only between sites with like neighbours, and to about 0.03 electron. In our tests an imbalance of under 0.2 electron followed the gradient poorly."]}, "run_times": {"this_property": ["r²SCAN+rVV10 single point with electric field gradients (12 atoms, 135 k-points): 4 s on 16 vCPUs (AMD EPYC).", "r²SCAN+rVV10 single point (12 atoms, 135 k-points): 14 s on 16 vCPUs (Intel Xeon).", "Together these used 4.8 vCPU-minutes."]}}